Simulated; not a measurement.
{"formula": "SrMg2PtIn", "space_group": "I4mm", "property": "orbital make-up of the electronic states", "method": {"name": "r²SCAN, with Löwdin's projections of the states", "program": "our DFT code", "known_error": "In our tests on 61 crystals, our DFT code and VASP agreed within 0.05 eV on a centre and 1 point on a share nine times in ten, but another choice of orbitals often changes a share by 10 to 60% of itself, and typically moves a centre by 0.1 eV, or by 0.3 for an early metal's d and 0.7 for a metal's p."}, "notes": ["Our DFT code projects the states on free atoms' orbitals, made orthogonal by Löwdin's method, and our own script averages over energy, so counts and shares are approximate.", "A shell's centre is the mean energy of the middle 80% of its filled states, over all its element's atoms, and its marks are the means around their 10% and 90% points. Its count includes its share of the bonds, so a formally empty shell has one too.", "Energies are from the Fermi level, and states are counted down to −12 eV, or −17 for In 5s and In 5p. A shell may have gaps between its marks, so its centre is a mean and needn't be a level. Weight in a distant band can pull a mark far out, and the centre too.", "Densities of states are of both spins, and are converged to about 5%, except beside narrow peaks and in dips. Those at the Fermi level are averaged over about 0.1 eV, so beside a steep edge they take in its tail.", "The rest of the states lies in shells that aren't named, such as most elements' outer s, or in no orbital, as between the atoms. Most metals' empty p shells aren't projected on, so their neighbours' counts and shares take in part of that weight.", "The empty d shell of Sr is projected on for the shares, and not for the counts.", "The d shell of Sr is wide enough to take in part of the neighbours' states, so its weight at the Fermi level can be too high.", "These states are calculated without spin–orbit coupling, which would split In 5p and Pt 5d."], "structure": {"cell": {"a": 4.439, "c": 12.564}, "sites": [["Sr", "2a", 0, 0, 0], ["Mg", "4b", 0, 0.5, 0.2238], ["Pt", "2a", 0, 0, 0.6019], ["In", "2a", 0, 0, 0.3858]], "relaxed_in": "r²SCAN", "starting_structure": "a calculated one from the Open Quantum Materials Database"}, "values": {"filled_shells": {"Pt 5d": {"electrons_per_atom": 9.5, "centre_eV": -3.08, "lower_mark_eV": -3.6, "upper_mark_eV": -2.3}, "In 5s": {"electrons_per_atom": 1.6, "centre_eV": -5.53, "lower_mark_eV": -7.0, "upper_mark_eV": -1.9}, "In 5p": {"electrons_per_atom": 3.0, "centre_eV": -1.86, "lower_mark_eV": -4.4, "upper_mark_eV": -0.3}}, "states_at_the_fermi_level_per_eV_per_atom": 0.52, "mean_states_per_eV_per_atom_in_ranges_from_the_fermi_level": {"−1.5 to 0 eV": 0.42, "−0.3 to 0 eV": 0.48, "0 to 0.3 eV": 0.53, "0 to 1.5 eV": 0.47}, "shares_at_the_fermi_level_percent": {"In 5p": 35, "Sr 4d": 25, "Pt 5d": 7, "In 5s": 2, "the rest": 30}, "states_at_the_fermi_level_per_eV_per_atom_of_its_element": {"Sr 4d": 0.66, "Pt 5d": 0.19, "In 5s": 0.053, "In 5p": 0.92}}, "ground_state": {"method": "r²SCAN", "program": "our DFT code", "energy_above_hull_meV_per_atom": 81, "magnetic_order": "none"}, "notes_on_the_results": {"notes": ["Within 1.5 eV of the Fermi level the density of states, per eV and atom and averaged over about 0.1 eV, is highest (0.59) at +0.60 eV. It stays above half of that from −2.38 to +1.28 eV, which reaches beyond those 1.5 eV. Within 1.5 eV of the Fermi level it is lowest (0.23) at the upper end of that range."]}, "run_times": {"this_property": ["Our DFT code, r²SCAN single point with density of states, 2 runs (5 atoms, 9×9×9 k-mesh, 16×16×16 k-mesh for the density of states): 20 to 31 s each on 16 vCPUs.", "Of these, the runs added for the analysis of the shells (methods run: r²SCAN) used 5.3 vCPU-minutes.", "Of these, the runs added for the analysis of the Fermi level (methods run: r²SCAN) used 8.3 vCPU-minutes.", "A calculation may also rest on runs that weren't added for it."]}}